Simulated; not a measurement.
{"formula": "Ta3Pd2", "space_group": "I4/mmm", "property": "surface energy and work function", "of": {"face": "(1 0 1)", "termination": "half a plane of Ta, with Pd at 0.64 Å, Ta at 1.26 Å and Ta at 1.95 Å beneath it as cut"}, "method": {"name": "r²SCAN on a slab", "program": "dft", "known_error": "In our r²SCAN tests, work functions were 0.2 eV too low on average and up to 0.7 (37 faces of 16 crystals), and five elements' mean surface energies within 21% of measurement; compounds' are untested."}, "notes": ["The surface stress is rough: in our test on one face of a metal, it went from 0.8 to 1.9 N/m with the mesh and the thickness.", "The cut leaves half of one plane on each side, and a face that ends in a whole plane can have very different values.", "The cut breaks 26.9 Ta–Ta (2.86 to 3.28 Å), 19.2 Ta–Pd (2.71 to 3.08 Å) and 7.7 Pd–Pd (2.82 Å) bonds per nm², for the two new faces together.", "The slab is bare and stoichiometric. A learned potential (PET-OMat) chose its cut and starting positions, from which r²SCAN relaxed it. A reconstruction may have been missed, and no other thickness was tried.", "The values leave out spin–orbit coupling."], "values": {"surface_energy_J_per_m2": 2.72, "work_function_eV": 4.01, "tensile_surface_stress_averaged_over_directions_N_per_m": 2.5, "outer_atoms_move_out_from_slab_middle_A": {"Ta": -0.21}}, "structure": {"cell": {"a": 3.279, "c": 15.525}, "sites": [["Ta", "2a", 0, 0, 0], ["Ta", "4e", 0, 0, 0.3923], ["Pd", "4e", 0, 0, 0.1984]], "relaxed_in": "r²SCAN", "starting_structure": "a calculated one from the Open Quantum Materials Database", "slab": {"atoms": 50, "thickness_A": 16.0, "surface_cell": {"a": 3.28, "b": 15.87, "gamma": 90.0}}}, "ground_state": {"method": "r²SCAN", "program": "dft", "energy_above_hull_meV_per_atom": 2, "magnetic_order": "none"}, "notes_on_the_results": {"notes": ["Another cut of this face gives 2.74 J/m², as the mean of its two sides."]}, "run_times": {"this_property": ["The learned potential PET-OMat, first guess at the structure, which DFT may not use (5 atoms): 7 s on 4 vCPUs (Intel Xeon).", "The learned potential PET-OMat, screening and relaxations of candidate slabs, 3 runs (at most 112 atoms): from 29 s (1 face) to 78 s (14 faces) on 16 vCPUs, summing to 2.7 min.", "r²SCAN relaxation in a fixed cell, 5 runs (cell with vacuum): from 10 s (10 atoms, 121 k-points, 5 steps) to 2.4 min (30 atoms, 44 k-points, 7 steps) on 16 vCPUs (Intel Xeon), summing to 8.7 min.", "r²SCAN single point, 4 runs: from 43 s (10 atoms, 289 k-points, cell with vacuum) to 1.9 min (5 atoms, 2,499 k-points) on 4 vCPUs (Intel Xeon), summing to 5.5 min.", "r²SCAN single point, 6 runs: from 28 s (10 atoms, 1,224 k-points) to 2.1 min (60 atoms, 51 k-points, cell with vacuum) on 16 vCPUs, summing to 7.2 min.", "Together these used 5.3 vCPU-hours.", "These runs were for 5 cuts of its faces together."]}}